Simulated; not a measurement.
{"formula": "CaSnTeO6", "space_group": "P-31c", "property": "Mössbauer parameters", "of": {"nucleus": "119Sn"}, "method": {"name": "r²SCAN", "program": "dft", "known_error": "In our tests its isomer shifts missed 27 measured ones by 0.12 mm/s on average, and its splittings were typically a quarter off, and too large for tin(II)."}, "notes": ["The parameters are for atoms at rest. Velocities are for the γ ray of 23.87 keV. The splitting has the sign of eQVzz, for the excited level's tabulated quadrupole moment Q of −132 mb (Stone, IAEA, INDC(NDS)-0833, 2021).", "The isomer shift is against CaSnO₃ or SnO₂, from the density at the nucleus by a straight line that is fitted to the measured shifts of 27 sites. How well it ranks similar crystals hasn't been tested.", "Spin–orbit coupling is left out, which can move the gradients at and beside Sn and Te. In our tests it moved some heavy elements' by next to nothing, and Bi's in Bi₂Se₃ by over half.", "The remaining notes are on the crystal's structure and ground state.", "The gap in r²SCAN is typically 20 to 30% too narrow, by our tests."], "structure": {"cell": {"a": 5.285, "c": 9.99}, "sites": [["Ca", "2b", 0, 0, 0], ["Sn", "2c", "1/3", "2/3", 0.25], ["Te", "2d", "2/3", "1/3", 0.25], ["O", "12i", 0.0191, 0.3767, 0.6413]], "relaxed_in": "r²SCAN", "starting_structure": "a calculated one from the Alexandria database"}, "values": {"sites": {"Sn": {"isomer_shift_mm_per_s": 0.14, "quadrupole_splitting_mm_per_s": -0.56, "Vzz_1e21_V_per_m2": 6.7, "asymmetry": 0, "Vzz_axis": "along c"}}}, "ground_state": {"method": "r²SCAN", "program": "dft", "energy_above_hull_meV_per_atom": 0, "magnetic_order": "none"}, "notes_on_the_results": {"notes": ["By Löwdin's projections, Sn's valence shell holds 0.82 s and 1.45 p electrons, of which the p orbital along the axis of Vzz holds 0.46 electrons, and the two across it 0.49 each on average. These counts move charge from anions to cations, so they compare only between sites with like neighbours, and to about 0.03 electron. In our tests an imbalance of under 0.2 electron followed the gradient poorly. In a few test crystals an s electron was worth about +3.6 mm/s of shift, and a p electron −0.4."]}, "run_times": {"this_property": ["r²SCAN single point with electric field gradients (18 atoms, 196 k-points): 12 s on 4 vCPUs (AMD EPYC).", "r²SCAN single point (18 atoms, 196 k-points): 17 s on 4 vCPUs (AMD EPYC).", "Together these used 1.9 vCPU-minutes."]}}